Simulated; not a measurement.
{"formula": "BaIrZnGa2", "space_group": "P4/mmm", "property": "phonon-limited electrical resistivity", "method": {"name": "An attempt at harmonic phonons and their coupling to the electrons by linear response in r²SCAN, without spin–orbit coupling", "program": "dft", "known_error": "In our tests, several metals that have been made had an imaginary phonon in PBEsol, and of the 48 that didn't, three had one in r²SCAN."}, "structure": {"cell": {"a": 4.811, "c": 4.924}, "sites": [["Ba", "1a", 0, 0, 0], ["Ir", "1d", 0.5, 0.5, 0.5], ["Zn", "1c", 0.5, 0.5, 0], ["Ga", "2e", 0, 0.5, 0.5]], "relaxed_in": "r²SCAN", "starting_structure": "a calculated one from the Open Quantum Materials Database"}, "values": {"resistivity_300K_microohm_cm": null}, "ground_state": {"method": "r²SCAN", "program": "dft", "energy_above_hull_meV_per_atom": 0, "magnetic_order": "none"}, "notes_on_the_results": {"notes": ["No value is given. In r²SCAN it has an imaginary harmonic phonon, of 4.7i meV at q = (0.5, 0.5, 0.5) in the reciprocal axes of the cell that is given. The crystal may distort, or be held by its atoms' own motion, or the functional may be wrong. A mode this small can also come from too few k-points. In that phonon, Ga has 69% of the atoms' mean square displacement and Ba 31%. That displacement is 69% in the plane of a and b and 31% along c. Of the mean square motion between Ga and its nearest neighbours (Ir), nearly all is across the bonds. There were 2 runs, in which the phonons' mesh, the k-points and the Fermi surface's mesh stood for supercells of the following widths. At 14, 29 and 87 Å, some phonons came out imaginary between the calculated wavevectors. At 17, 34 and 101 Å, a calculated phonon was imaginary, at 4.7i meV. Spin–orbit coupling is left out, which may matter with Ir."]}, "run_times": {"this_property": ["r²SCAN single point, 2 runs (5 atoms): 4 s (5×5×5 k-mesh) and 10 s (700 k-points) on 4 vCPUs (Intel Xeon).", "r²SCAN relaxation (5 atoms, 320 k-points, 4 steps): 12 s on 4 vCPUs (Intel Xeon).", "r²SCAN DFPT electron–phonon coupling with its ground state, Boltzmann resistivity and Eliashberg equations, completed despite an imaginary phonon (5 atoms, 6×6×6 k-mesh, 3×3×3 q-mesh, 18×18×18 fine k- and q-mesh): 9.7 min on 16 vCPUs (Intel Xeon).", "r²SCAN DFPT electron–phonon coupling with its ground state, Boltzmann resistivity and Eliashberg equations, stopped early after an imaginary phonon (5 atoms, 256 k-points, 32-point q-mesh): 1.7 min on 60 vCPUs (Intel Xeon).", "Together these used 4.3 vCPU-hours."]}}